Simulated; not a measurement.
{"formula": "La2Cu5Ga", "space_group": "Cmcm", "property": "Bader charges", "method": {"name": "r²SCAN, with Bader's analysis of the density", "program": "our DFT code", "known_error": "In our tests on over 100 crystals, our DFT code's and VASP's mean charges of an element differed by 0.01 e in the median, and by about 0.3 e at most, in perchlorates, where our DFT code's match a calculation with all the electrons."}, "notes": ["Sites are numbered by element in the order of the structure's list, and are given only where an element's atoms differ by 0.05 e or more.", "A Bader charge is not an oxidation state: in a salt it's usually smaller, and in an alloy it also counts how the atoms share the space.", "Our own script averages the atoms' charges, and gives any maximum of the density on a bond between two like atoms of a non-metal or metalloid to those atoms.", "Electrons between the atoms, as in an electride, count as an atom's unless the density has a maximum there."], "structure": {"cell": {"a": 4.296, "b": 15.707, "c": 8.87}, "sites": [["La", "4a", 0, 0, 0], ["La", "4c", 0, 0.2113, 0.25], ["Cu", "4c", 0, 0.4027, 0.25], ["Cu", "8f", 0, 0.1757, 0.6137], ["Cu", "8f", 0, 0.345, 0.5168], ["Ga", "4c", 0, 0.5621, 0.25]], "relaxed_in": "r²SCAN", "starting_structure": "a calculated one from the Alexandria database"}, "values": {"mean_charges_e": {"La": 1.44, "Cu": -0.43, "Ga": -0.75}, "charges_of_unlike_sites_e": {"La1": 1.47, "La2": 1.41, "Cu1": -0.34, "Cu2": -0.41, "Cu3": -0.48}, "mean_basin_volumes_Å3": {"La": 21.9, "Cu": 16.5, "Ga": 23.1}}, "ground_state": {"method": "r²SCAN", "program": "our DFT code", "energy_above_hull_meV_per_atom": 54, "magnetic_order": "none"}, "run_times": {"this_property": ["Our DFT code, r²SCAN single point with Bader charges (16 atoms, 288 k-points): 50 s on 16 vCPUs (Intel Xeon)."]}}